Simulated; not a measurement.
{"formula": "Sn2PoSe6", "space_group": "C2/m", "property": "effective masses", "method": {"name": "r²SCAN+rVV10 without spin–orbit coupling or phonons, as the bare bands' conductivity masses, averaged over each edge's carriers at 300 K", "program": "The DFT code and BoltzTraP2 26.3.1", "known_error": "Without spin–orbit coupling, masses in compounds of Tl, Pb, Bi, Po or At can be far off, and in our tests on two lead chalcogenides were about four times the measured ones or more."}, "notes": ["A carrier's mass is the harmonic mean over directions.", "The distance to the next band is the least at one k-point, among the states within 0.1 eV of the edge.", "Spin–orbit coupling on its heavy atoms can change the masses markedly.", "Coordinates of k are in the reciprocal axes of the conventional cell.", "The remaining notes are on the crystal's structure and ground state.", "Nearly all the compounds of Po from which the hull is built are copies of like elements' compounds, so a missing competing phase is likelier than usual.", "With spin–orbit coupling a gap in r²SCAN+rVV10 is usually too narrow, so it needn't be nearer the real one than the gap without."], "caution": "The crystal's structure or ground state is in some doubt; see the notes after the results.", "structure": {"cell": {"a": 16.764, "b": 3.894, "c": 7.8, "beta": 102.48}, "sites": [["Sn", "4i", 0.3319, 0, 0.6622], ["Po", "2a", 0, 0, 0], ["Se", "4i", 0.1666, 0, 0.5822], ["Se", "4i", 0.175, 0, 0.096], ["Se", "4i", 0.4981, 0, 0.7307]], "relaxed_in": "r²SCAN+rVV10", "starting_structure": "a guess, made by putting other elements into another crystal's structure, with its cell estimated from like compounds, by learned potentials and a fit to DFT's volumes"}, "values": {"electron_mass_mₑ": 0.42, "electron_masses_by_direction_mₑ": {"at 20° from the normal to the bc plane": 0.28, "along b": 0.47, "at 20° from c": 0.74}, "electron_mass_within_layers_mₑ": 0.36, "electron_density_of_states_mass_mₑ": 1.0, "effective_density_of_conduction_states_at_300_K_per_cm3": 2.5e+19, "conduction_bottom_at": "near k = (0, 0.52, 0)", "distance_to_the_next_conduction_band_eV": 0.24, "hole_mass_mₑ": 0.68, "hole_masses_by_direction_mₑ": {"at 10° from the normal to the ab plane": 0.48, "along b": 0.51, "at 10° from a": 2.6}, "hole_mass_within_layers_mₑ": 0.56, "hole_density_of_states_mass_mₑ": 1.6, "effective_density_of_valence_states_at_300_K_per_cm3": 5.3e+19, "valence_top_at": "near k = (0.96, 0.19, −0.49)", "distance_to_the_next_valence_band_eV": 0.2}, "ground_state": {"method": "r²SCAN+rVV10", "program": "dft", "energy_above_hull_meV_per_atom": 4, "magnetic_order": "none"}, "notes_on_the_results": {"notes": ["The remaining notes are on the crystal's structure and ground state.", "Spin–orbit coupling narrows the gap in r²SCAN+rVV10 little, if at all. In our tests on such compounds of Pb, Bi or Po, that gap was typically 20 to 30% narrower than HSE06's, which may itself be too wide."]}, "run_times": {"this_property": ["r²SCAN+rVV10 single point with band energies, 5 runs (9 atoms, 96 k-points): from 7 s (bands at 69 k-points) to 56 s (bands at 320 k-points) on 16 vCPUs, summing to 2.2 min.", "r²SCAN+rVV10 single point with band energies (9 atoms, 96 k-points, bands at 2 k-points): 44 s on 4 vCPUs (Intel Xeon).", "BoltzTraP2, band interpolation and Boltzmann transport (9 atoms, 6 bands, 566 irreducible k-points): 6 s on 4 vCPUs (AMD EPYC).", "Together these used 39 vCPU-minutes."]}}